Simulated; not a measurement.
{"formula": "Li3Mn2Cl7", "space_group": "Cmc2_1", "property": "effective masses", "method": {"name": "r²SCAN+U without spin–orbit coupling or phonons, as the bare bands' conductivity masses, averaged over each edge's carriers at 300 K", "program": "The DFT code and BoltzTraP2 26.3.1"}, "notes": ["A carrier's mass is the harmonic mean over directions.", "The distance to the next band is the least at one k-point, among the states within 0.1 eV of the edge.", "The moments are held in their order, which a real crystal may have lost at 300 K. Another order, even of nearly the same energy, can halve or double a heavy mass.", "These masses can depend strongly on the U, and with the same U two codes differed by a quarter in one of our tests. Real carriers in such a crystal may hop as small polarons, which are left out.", "Coordinates of k are in the reciprocal axes of the conventional cell.", "The remaining notes are on the crystal's structure and ground state.", "In our tests on five chlorides and bromides, the gap in r²SCAN with a U was up to 1.5 eV too narrow.", "r²SCAN+U can choose the wrong magnetic order, or give one to a crystal that really has none."], "caution": "Some of these results are doubtful; see the notes after them.", "values": {"electron_mass_mₑ": 3.8, "electron_masses_by_direction_mₑ": {"along b": 2.5, "along c": 2.8, "along a": 25}, "electron_density_of_states_mass_mₑ": 5.6, "effective_density_of_conduction_states_at_300_K_per_cm3": 3.3e+20, "conduction_bottom_at": "zone-boundary point k = (0.5, 0.5, 0.5)", "distance_to_the_next_conduction_band_of_its_spin_eV": 0.0, "hole_mass_mₑ": 8.2, "hole_masses_by_direction_mₑ": {"along c": 3.7, "along a": 19, "along b": 24}, "hole_density_of_states_mass_mₑ": 5.9, "effective_density_of_valence_states_at_300_K_per_cm3": 3.6e+20, "valence_top_at": "zone-boundary point k = (0.5, 0.5, 0)", "distance_to_the_next_valence_band_of_its_spin_eV": 0.02}, "structure": {"cell": {"a": 22.607, "b": 6.487, "c": 6.655}, "sites": [["Li", "4a", 0, 0.2335, 0], ["Li", "8b", 0.1989, 0.2742, 0.1069], ["Mn", "8b", 0.1066, 0.2517, 0.538], ["Cl", "4a", 0, 0.1202, 0.6204], ["Cl", "8b", 0.0764, 0.4089, 0.2043], ["Cl", "8b", 0.1384, 0.0779, 0.8561], ["Cl", "8b", 0.2097, 0.3812, 0.4711]], "relaxed_in": "r²SCAN+U (U = 1.7 eV on Mn)", "starting_structure": "a calculated one from the Alexandria database"}, "ground_state": {"method": "r²SCAN+U", "program": "dft", "energy_above_hull_meV_per_atom": 36, "magnetic_order": "antiferromagnetic"}, "notes_on_the_results": {"notes": ["Two bands of one spin meet at the conduction bottom, to within 5 meV."], "on_the_method": {"known_error": "We have no test on magnets or on bands as narrow as its electrons' and holes', whose masses depend strongly on the functional and the U, and whose real carriers often hop as small polarons."}}, "run_times": {"this_property": ["r²SCAN+U single point with band energies, 4 runs (24 atoms, 100 k-points, spin-polarised): from 71 s (bands at 53 k-points) to 5.0 min (bands at 320 k-points) on 16 vCPUs (Intel Xeon), summing to 12 min.", "BoltzTraP2, band interpolation and Boltzmann transport (24 atoms, 20 bands, 300 irreducible k-points): 7 s on 4 vCPUs (AMD EPYC).", "Together these used 3.3 vCPU-hours."]}}